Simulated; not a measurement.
{"formula": "Zr2RhZn", "space_group": "P4/mmm", "property": "plasma frequency and Fermi velocity", "method": {"name": "r²SCAN", "program": "The DFT code and BoltzTraP2 26.3.1", "known_error": "In our tests on 28 metals, its plasma frequencies missed the measured ones by 13% in the median and were mostly too high, most of all in the magnets Fe and FeSn, at 1.7 and 2.6 times the measured."}, "notes": ["BoltzTraP2 interpolated the bands from 270 irreducible k-points. The sums over the Fermi surface are at 300 K, without spin–orbit coupling. The plasma frequency is Drude's, unscreened. All electrons are taken to have one mean free path λ, which isn't calculated. Correlations that make electrons heavier are left out."], "values": {"plasma_frequency_eV": 4.74, "rms_fermi_velocity_1e5_m_per_s": 4.74, "resistivity_times_mean_free_path_1e-16_ohm_m2": 11.0, "lowest_plasma_frequency_eV": 4.44, "highest_plasma_frequency_eV": 5.3, "resistivity_times_mean_free_path_along_best_axis_1e-16_ohm_m2": 8.84, "resistivity_times_mean_free_path_along_worst_axis_1e-16_ohm_m2": 12.5}, "structure": {"cell": {"a": 4.619, "c": 3.38}, "sites": [["Zr", "2e", 0, 0.5, 0.5], ["Rh", "1a", 0, 0, 0], ["Zn", "1c", 0.5, 0.5, 0]], "relaxed_in": "r²SCAN", "starting_structure": "a calculated one from the Alexandria database"}, "ground_state": {"method": "r²SCAN", "program": "dft", "energy_above_hull_meV_per_atom": 75, "magnetic_order": "none"}, "notes_on_the_results": {"notes": ["The plasma frequency is 4.44 eV in the ab plane and 5.30 along c, with a root mean square of 4.74. On their own k-mesh, these sums have 0.69 states per eV and atom at the Fermi level.", "The resistivity times λ is 12.5 × 10⁻¹⁶ Ω m² in the ab plane and 8.84 along c, with a harmonic mean of 11.0."]}, "run_times": {"this_property": ["r²SCAN single point with band energies, 3 runs (4 atoms, 588 k-points): from 9 s (bands at 110 k-points) to 19 s (bands at 320 k-points) on 4 vCPUs (Intel Xeon), summing to 40 s.", "BoltzTraP2, band interpolation and Boltzmann transport, 2 runs (4 atoms, 5 bands): 5 s (110 irreducible k-points) and 8 s (270 irreducible k-points) on 4 vCPUs (AMD EPYC).", "Together these used 3.5 vCPU-minutes."]}}